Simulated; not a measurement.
{"formula": "La4Sb2AsS", "space_group": "P2/m", "property": "relaxed structure and formation energy", "method": {"name": "r²SCAN+rVV10", "program": "dft"}, "notes": ["A learned potential took the relaxation's first steps, and DFT finished it. No distortion of lower symmetry was looked for, except any that an order of spins or orbitals brings, so the crystal may be unstable against one.", "The values with spin–orbit coupling rest on a further run, with no atom moved. All the others leave it out.", "The hull is built from a list of measured and predicted phases of these elements, in the same method. Most of those were relaxed by a learned potential and then loosely by DFT, which in a few left the potential's cell as it was.", "The states at the Fermi level are averaged over about 0.1 eV.", "A label such as La1 counts that element's sites, in the structure's order.", "Our list of phases has no other structure of this formula, so none was compared."], "structure": {"cell": {"a": 7.677, "b": 4.444, "c": 7.7, "beta": 109.4}, "sites": [["La", "2m", 0.245, 0, 0.7344], ["La", "2n", 0.2548, 0.5, 0.2654], ["Sb", "1a", 0, 0, 0], ["Sb", "1e", 0.5, 0.5, 0], ["As", "1f", 0, 0.5, 0.5], ["S", "1g", 0.5, 0, 0.5]], "relaxed_in": "r²SCAN+rVV10", "before_relaxation": {"source": "a calculated one from the Alexandria database", "space_group": "P2/m", "cell": {"a": 7.695, "b": 4.451, "c": 7.728, "beta": 109.39}, "sites": [["La", "2m", 0.2452, 0, 0.7341], ["La", "2n", 0.2553, 0.5, 0.2661], ["Sb", "1a", 0, 0, 0], ["Sb", "1e", 0.5, 0.5, 0], ["As", "1f", 0, 0.5, 0.5], ["S", "1g", 0.5, 0, 0.5]]}}, "values": {"formation_energy_eV_per_atom": -1.82, "energy_above_hull_meV_per_atom": 27, "cohesive_energy_eV_per_atom": 5.4, "band_gap_eV": 0.0, "states_at_fermi_level_per_eV_per_atom": 0.29, "unenhanced_sommerfeld_coefficient_mJ_per_K2_per_mol_of_atoms": 0.69, "density_g_per_cm3": 6.07, "volume_Å3_per_atom": 30.97, "magnetic_order": "none", "formation_energy_with_spin_orbit_eV_per_atom": -1.824, "band_gap_with_spin_orbit_eV": 0.0, "states_at_fermi_level_with_spin_orbit_per_eV_per_atom": 0.29, "dimensions_of_bonding": 3, "is_polar": false, "nearest_neighbours_Å": {"La–As": 3.07, "La–S": 3.07, "La–Sb": 3.21}, "neighbours": {"La1": "1 S at 3.07 Å, 2 As at 3.08 Å and 3 Sb at 3.21 Å", "La2": "1 As at 3.07 Å, 2 S at 3.08 Å and 3 Sb at 3.21 Å", "Sb1": "6 La at 3.21 Å [octahedron]", "Sb2": "6 La at 3.21 Å [octahedron]", "As": "6 La (2 at 3.07 and 4 at 3.08 Å) [AsLa₆ octahedron]", "S": "6 La (2 at 3.07 and 4 at 3.08 Å) [SLa₆ octahedron]"}, "lowest_mixture_of_other_formulas": [{"formula": "LaSb", "space_group": "Fm-3m", "share_of_atoms": 0.5, "formation_energy_eV_per_atom": -1.52, "structure_is_from": "the Materials Project"}, {"formula": "La3As2S", "space_group": "Immm", "share_of_atoms": 0.25, "formation_energy_eV_per_atom": -2.078, "structure_is_from": "Alexandria"}, {"formula": "La3AsS2", "space_group": "Immm", "share_of_atoms": 0.25, "formation_energy_eV_per_atom": -2.275, "structure_is_from": "Alexandria"}], "energy_above_that_mixture_meV_per_atom": 27}, "notes_on_the_results": {"notes": ["Through its 2 As and 1 S, La1 shares edges with 3 La, and corners with 9 La (La–As/S–La 92 to 180°). Through its 1 As and 2 S, La2 shares edges with 3 La, and corners with 9 La (La–As/S–La 92 to 180°). That count leaves out Sb.", "The formation energy is relative to double hcp La, rhombohedral Sb, grey As and orthorhombic S₈.", "No lower state came from starting with parallel spins."], "on_the_method": {"known_error": "On compounds with a large volume per atom in our tests, it missed measured formation enthalpies by 0.06 eV per atom and volumes by 1.7% on average. Its competing phases and elements may have used any of our builds. Put on one zero, their energies agreed within 0.13 meV per atom in nine of ten, but about one magnetic run in fifty ended in another state."}}, "run_times": {"relaxation_and_ground_state": ["The learned potential PET-MAD, first guess at the structure, which DFT may not use (8 atoms): 14 s on 4 vCPUs (AMD EPYC).", "r²SCAN+rVV10 single point, 2 runs (8 atoms): 15 s (120 k-points, light settings) and 18 s (36 k-points, spin-polarised) on 4 vCPUs (AMD EPYC).", "r²SCAN+rVV10 single point, 3 runs (8 atoms): from 8 s (120 k-points, spin-polarised, light settings) to 12 s (378 k-points) on 16 vCPUs (AMD EPYC), summing to 30 s.", "r²SCAN+rVV10 relaxation (8 atoms, 144 k-points, 4 steps): 12 s on 16 vCPUs (AMD EPYC).", "r²SCAN+rVV10 single point with band energies (8 atoms, 200 k-points, bands at 265 k-points): 12 s on 16 vCPUs (AMD EPYC).", "r²SCAN+rVV10 single point with density of states (8 atoms, 80 k-points, 640-point k-mesh for the density of states): 11 s on 16 vCPUs (AMD EPYC).", "r²SCAN+rVV10+SOC single point with density of states (8 atoms, 80 k-points, 640-point k-mesh for the density of states): 36 s on 16 vCPUs (AMD EPYC).", "Together these used 30 vCPU-minutes."]}}